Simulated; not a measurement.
{"material": "amorphous SiO₂/largely crystalline HfO₂ with an oxide layer of 75% Dy and 25% Ca", "family": "dipole layers between amorphous silica and largely crystalline hafnia", "design": {"dopant": "Ca", "codopant": "Dy", "share": 75}, "added_cations_1e14_per_cm2": {"Ca": 1.81, "Dy": 5.44}, "method": "Learned potentials made this structure. NEP89 quenched the two films, and PET-MAD relaxed them, and then, with every mass set to 25 u, melted the middle of the stack at 5000 K, held it at 3200 K for 4.5 ps, cooled it to 1400 K in 9 ps and then to 100 K, and relaxed it. r²SCAN in our DFT code at 500 eV (PAW, Γ point, dipole correction) then relaxed it for up to 12 steps, towards 0.12 eV/Å. Atoms tagged 0 stayed where the potentials put them, and those tagged 2 moved as one body. The undoped stacks' and crystalline oxides' values were calculated beforehand in our DFT code, with the same PAW files. A threshold shift is the vacuum step of a blank, which is the same stack with a layer of HfO₂, less this stack's. The learned potential is poor for open 4f shells, so it melted Y in place of Dy, and only the DFT relaxation tells the two apart. There Dy is trivalent, with its 4f electrons held in the core, so their levels are left out of the gap.", "check_against_measurements": "This method missed its check: for six elements, differences between mean shifts were 0.32 V off, where 0.25 was allowed and predicting no change gives 0.44. That supports a large change's direction, and not its size. The other quantities are unchecked. No measured shift was compared for Ca. Measured with Dy alone, in other stacks: about −0.25 V from a 1 nm cap, of which an unknown share reached the interface (Van Elshocht et al., Journal of Vacuum Science and Technology B 27, 209, 2009).", "limits": "There is no silicon channel, gate metal or fixed charge, and the layer was put at the interface by hand. The potentials have no explicit long-range electrostatics. PET-MAD's energies favour large dipoles more than r²SCAN's do, so it probably exaggerates differences between layers. The slab's free faces can set its gap. The melt's height is fixed by an assumed volume for each oxide, which the added thickness mostly repeats.", "note": "This is one small glass. Its step scatters from glass to glass by 0.6 to 1.2 V, depending on the layer, so only the mean of many is a prediction. A state's shares are as our DFT code divides it among the atoms, and another division would give other shares.", "caution": "Some of these results are doubtful; see the notes after them.", "zero_of_the_shifts": "The blank only adds HfO₂ to HfO₂, which should shift nothing, yet its vacuum step lies 0.26 ± 0.05 V from that of the stack with no layer, for an unknown cause. So the zero of these shifts is unsure by about that much, and those from the blank were mostly more negative than the measured ones.", "threshold_shift_of_all_cells_V": {"mean": -0.595, "standard_error": 0.078, "cells": 128, "mean_from_the_stack_with_no_layer": -0.33}, "r2SCAN": {"vacuum_step_hafnia_less_silica_eV": -0.601, "slab_gap_eV": 4.216, "highest_filled_state_shares": {"Si": 0.0, "O": 0.94, "Hf": 0.02, "Ca": 0.01, "Dy": 0.03}, "lowest_empty_state_shares": {"Si": 0.29, "O": 0.65, "Hf": 0.01, "Ca": 0.03, "Dy": 0.03}, "threshold_shift_V": -1.182, "largest_force_left_eV_per_angstrom": 0.187, "dopants": {"Ca": {"effective_coordination_number": 4.52, "oxygen_bond_angstrom": 2.353, "share_of_its_oxygens_on_Si": 0.44, "share_of_its_oxygens_on_Hf": 0.44}, "Dy": {"effective_coordination_number": 5.5, "oxygen_bond_angstrom": 2.274, "share_of_its_oxygens_on_Si": 0.5, "share_of_its_oxygens_on_Hf": 0.46}}, "Si_O_Si_bridges": 44, "oxygens_on_one_Si": 9, "O_O_bonds": 0}, "structure_from_the_learned_potentials": {"cell_angstrom": [10.5, 10.5, 29.0], "elements": "Si Si Si O O Si O Si O O O O O Si O Si O Si O O O Si O O Si O O O O O Si Si Si O Si Si O Si O O O O Si O Si O O O O O Si Si O O O Si Si O O O Si O O Si O O O O O O O O O O Hf O Hf Hf Hf O O Hf O O O O O O Hf Hf O Hf Hf O O Hf Hf O O Hf Hf Hf O O O Hf O Hf O Hf Hf O O O O O Hf O O Hf O O O O O O O O O O Hf O O O O O Hf O O Hf O O O Hf O Ca O Dy O Dy Ca O O O Dy O O O Dy Dy O O Dy", "tags": "0111111110000101010111011111001000110011111001111100000000010000100101112111222211211221122121221212212121112212111211221111212112112221212222211111111111111111111", "positions_angstrom": [[6.223, 4.49, 6.471], [6.507, 4.443, 9.499], [9.039, 4.546, 11.202], [3.777, 1.966, 12.149], [7.089, 7.332, 13.746], [1.481, 4.978, 10.717], [1.039, 5.023, 9.15], [6.795, 6.266, 12.55], [2.541, 6.172, 11.121], [4.187, 0.811, 5.82], [7.568, 8.087, 5.922], [6.368, 3.982, 7.999], [7.666, 4.291, 5.723], [1.235, 4.398, 15.171], [9.73, 7.758, 7.403], [2.267, 2.023, 11.604], [4.166, 2.169, 8.015], [4.906, 1.445, 13.181], [9.373, 4.705, 7.657], [8.407, 3.148, 11.956], [1.789, 0.862, 10.44], [3.207, 7.641, 10.908], [4.89, 8.663, 6.275], [6.593, 7.098, 11.097], [5.081, 9.726, 11.423], [5.385, 5.578, 9.538], [4.314, 8.355, 11.903], [6.539, 9.48, 10.641], [3.679, 10.112, 8.114], [10.27, 10.38, 7.131], [7.274, 10.357, 9.418], [9.988, 9.17, 8.145], [6.169, 7.696, 6.731], [6.127, 0.39, 8.296], [5.719, 7.143, 9.676], [7.096, 2.358, 11.36], [9.416, 6.224, 5.374], [9.2, 7.764, 5.868], [9.767, 3.352, 10.035], [0.065, 5.165, 11.551], [1.057, 5.99, 15.366], [1.248, 1.761, 12.8], [1.154, 9.821, 10.265], [8.571, 9.499, 8.822], [10.389, 3.931, 8.67], [4.182, 7.716, 9.603], [7.765, 1.12, 10.445], [7.93, 4.998, 10.039], [10.206, 9.893, 10.985], [5.193, 10.364, 12.901], [9.216, 4.729, 6.027], [3.746, 9.859, 6.494], [6.428, 7.874, 8.355], [5.076, 3.48, 5.865], [2.205, 9.547, 5.953], [0.645, 10.102, 5.798], [0.906, 2.618, 6.128], [0.977, 9.071, 8.765], [0.717, 1.18, 5.326], [6.116, 3.149, 10.383], [3.995, 2.358, 6.394], [5.842, 6.102, 6.433], [2.51, 2.918, 6.002], [4.596, 0.791, 8.777], [4.506, 0.365, 10.36], [0.59, 2.769, 7.748], [10.373, 3.712, 5.451], [2.043, 8.73, 11.028], [10.183, 8.895, 5.102], [1.23, 3.517, 16.577], [2.133, 3.517, 10.971], [6.355, 2.021, 12.72], [9.745, 4.633, 22.075], [2.391, 8.795, 18.633], [8.006, 5.008, 18.082], [4.566, 8.449, 19.869], [0.996, 0.498, 22.368], [6.244, 8.407, 23.465], [2.74, 3.16, 23.468], [6.244, 9.881, 22.076], [9.241, 3.479, 18.498], [9.956, 2.121, 19.786], [6.244, 1.908, 21.883], [7.911, 8.564, 20.003], [9.777, 8.008, 14.19], [4.492, 1.864, 23.84], [0.994, 1.869, 23.841], [4.434, 0.69, 20.22], [6.068, 1.993, 19.737], [9.744, 3.162, 23.468], [2.746, 9.883, 22.082], [9.646, 7.313, 19.709], [6.241, 3.159, 23.467], [6.186, 6.105, 18.013], [0.994, 7.117, 23.841], [9.747, 8.411, 23.469], [4.528, 9.822, 18.364], [2.745, 1.911, 21.882], [6.342, 8.733, 18.078], [4.494, 0.497, 22.367], [4.492, 5.745, 22.361], [8.03, 9.978, 18.487], [6.247, 7.157, 21.878], [4.567, 5.927, 20.236], [7.99, 1.864, 23.839], [0.97, 10.159, 17.922], [10.014, 9.096, 18.861], [2.65, 1.976, 19.806], [7.995, 7.114, 23.834], [0.994, 5.75, 22.365], [6.287, 7.353, 19.697], [0.99, 4.311, 23.894], [7.976, 5.955, 20.177], [1.003, 0.636, 20.167], [0.64, 0.845, 15.964], [4.493, 4.305, 23.889], [9.903, 9.691, 15.228], [4.242, 3.669, 16.746], [9.75, 1.913, 21.884], [2.745, 8.409, 23.467], [1.135, 3.194, 19.769], [6.532, 3.66, 18.775], [0.888, 8.856, 16.4], [7.982, 1.015, 20.144], [7.992, 4.306, 23.89], [9.142, 0.127, 13.578], [9.747, 9.883, 22.081], [6.182, 0.704, 18.23], [5.727, 5.142, 12.862], [6.243, 4.63, 22.075], [2.858, 7.181, 19.764], [8.398, 9.708, 16.48], [4.496, 7.112, 23.834], [2.743, 7.16, 21.881], [9.755, 7.163, 21.882], [2.578, 3.895, 14.438], [7.993, 5.745, 22.363], [0.979, 6.473, 20.183], [2.741, 4.633, 22.079], [7.994, 0.495, 22.368], [4.496, 9.554, 23.892], [7.993, 9.555, 23.893], [0.996, 9.559, 23.898], [4.663, 4.716, 18.358], [9.278, 6.529, 17.946], [8.654, 8.661, 12.411], [2.779, 0.925, 17.994], [9.3, 5.924, 14.649], [4.564, 1.892, 14.654], [4.622, 4.564, 14.676], [5.951, 8.005, 15.829], [4.338, 6.49, 15.432], [4.117, 9.139, 16.566], [8.229, 4.582, 16.141], [2.597, 7.401, 16.398], [10.31, 3.916, 14.508], [4.236, 3.189, 19.631], [3.102, 6.087, 18.103], [9.877, 1.322, 12.014], [9.74, 2.671, 16.448], [9.748, 0.986, 18.117], [8.369, 5.634, 12.418], [2.804, 2.038, 15.984]]}, "structure_after_r2SCAN": {"cell_angstrom": [10.5, 10.5, 29.0], "elements": "Si Si Si O O Si O Si O O O O O Si O Si O Si O O O Si O O Si O O O O O Si Si Si O Si Si O Si O O O O Si O Si O O O O O Si Si O O O Si Si O O O Si O O Si O O O O O O O O O O Hf O Hf Hf Hf O O Hf O O O O O O Hf Hf O Hf Hf O O Hf Hf O O Hf Hf Hf O O O Hf O Hf O Hf Hf O O O O O Hf O O Hf O O O O O O O O O O Hf O O O O O Hf O O Hf O O O Hf O Ca O Dy O Dy Ca O O O Dy O O O Dy Dy O O Dy", "tags": "0111111110000101010111011111001000110011111001111100000000010000100101112111222211211221122121221212212121112212111211221111212112112221212222211111111111111111111", "positions_angstrom": [[6.223, 4.49, 6.471], [6.469, 4.44, 9.504], [8.959, 4.676, 11.226], [3.888, 2.151, 11.894], [6.885, 7.441, 13.588], [1.415, 5.076, 10.682], [1.042, 5.037, 9.098], [6.685, 6.364, 12.4], [2.477, 6.27, 11.084], [4.187, 0.811, 5.82], [7.568, 8.087, 5.922], [6.368, 3.982, 7.999], [7.666, 4.291, 5.723], [0.833, 4.741, 14.713], [9.73, 7.758, 7.403], [2.332, 2.118, 11.551], [4.166, 2.169, 8.015], [4.858, 1.575, 13.071], [9.373, 4.705, 7.657], [8.383, 3.241, 11.934], [1.789, 0.988, 10.376], [3.204, 7.708, 10.863], [4.89, 8.663, 6.275], [6.594, 7.207, 10.94], [5.072, 9.777, 11.427], [5.324, 5.56, 9.521], [4.372, 8.352, 11.839], [6.571, 9.637, 10.693], [3.679, 10.112, 8.114], [10.27, 10.38, 7.131], [7.298, 10.43, 9.404], [9.988, 9.17, 8.145], [6.169, 7.696, 6.731], [6.127, 0.39, 8.296], [5.653, 7.126, 9.601], [7.132, 2.374, 11.342], [9.416, 6.224, 5.374], [9.2, 7.764, 5.868], [9.776, 3.357, 10.035], [-0.025, 5.33, 11.428], [0.696, 6.322, 14.981], [1.42, 1.731, 12.822], [1.206, 9.912, 10.202], [8.571, 9.499, 8.822], [10.389, 3.931, 8.67], [4.128, 7.72, 9.523], [7.837, 1.22, 10.328], [7.901, 5.016, 9.984], [10.247, 10.03, 10.853], [5.005, 10.442, 12.897], [9.216, 4.729, 6.027], [3.746, 9.859, 6.494], [6.428, 7.874, 8.355], [5.076, 3.48, 5.865], [2.205, 9.547, 5.953], [0.645, 10.102, 5.798], [0.906, 2.618, 6.128], [0.977, 9.071, 8.765], [0.717, 1.18, 5.326], [6.111, 3.135, 10.374], [3.995, 2.358, 6.394], [5.842, 6.102, 6.433], [2.51, 2.918, 6.002], [4.596, 0.791, 8.777], [4.463, 0.346, 10.336], [0.59, 2.769, 7.748], [10.373, 3.712, 5.451], [2.122, 8.882, 11.012], [10.183, 8.895, 5.102], [0.8, 3.776, 16.054], [2.009, 3.604, 10.997], [6.375, 1.969, 12.672], [9.173, 4.97, 21.436], [1.887, 9.178, 18.04], [7.402, 5.284, 17.496], [4.016, 8.793, 19.265], [0.424, 0.835, 21.729], [5.673, 8.744, 22.826], [2.169, 3.497, 22.828], [5.673, 10.217, 21.436], [8.708, 3.829, 17.928], [9.389, 2.442, 19.179], [5.672, 2.245, 21.243], [7.366, 8.87, 19.359], [9.484, 8.325, 13.747], [3.921, 2.2, 23.201], [0.423, 2.205, 23.201], [3.861, 1.024, 19.582], [5.496, 2.311, 19.126], [9.173, 3.499, 22.828], [2.174, 10.22, 21.442], [9.084, 7.601, 19.014], [5.67, 3.496, 22.827], [5.618, 6.424, 17.407], [0.423, 7.453, 23.201], [9.176, 8.748, 22.83], [3.968, 10.185, 17.764], [2.173, 2.248, 21.242], [5.769, 9.074, 17.47], [3.922, 0.834, 21.727], [3.92, 6.082, 21.721], [7.472, 10.304, 17.876], [5.676, 7.494, 21.239], [3.993, 6.277, 19.622], [7.419, 2.201, 23.199], [0.438, 10.526, 17.381], [9.468, 9.395, 18.233], [2.09, 2.343, 19.167], [7.424, 7.451, 23.194], [0.422, 6.087, 21.725], [5.713, 7.696, 19.066], [0.419, 4.648, 23.254], [7.444, 6.28, 19.511], [0.448, 0.964, 19.517], [0.097, 1.176, 15.426], [3.921, 4.642, 23.249], [9.414, 10.023, 14.733], [3.686, 4.033, 16.196], [9.179, 2.25, 21.244], [2.174, 8.746, 22.828], [0.559, 3.526, 19.173], [5.961, 3.985, 18.206], [0.406, 9.211, 15.874], [7.415, 1.33, 19.527], [7.421, 4.643, 23.25], [8.836, 0.424, 13.027], [9.175, 10.22, 21.441], [5.626, 1.043, 17.616], [5.585, 5.244, 12.552], [5.672, 4.967, 21.436], [2.3, 7.543, 19.139], [7.81, 9.971, 15.872], [3.924, 7.449, 23.194], [2.172, 7.497, 21.241], [9.183, 7.499, 21.242], [2.144, 4.259, 13.9], [7.422, 6.082, 21.723], [0.407, 6.819, 19.517], [2.17, 4.97, 21.439], [7.422, 0.832, 21.728], [3.925, 9.89, 23.253], [7.421, 9.892, 23.253], [0.425, 9.896, 23.258], [4.095, 5.057, 17.795], [8.698, 6.84, 17.162], [8.534, 8.792, 11.913], [2.241, 1.286, 17.369], [8.918, 6.387, 14.626], [4.316, 2.124, 14.433], [4.198, 4.919, 14.239], [5.478, 8.489, 15.192], [3.876, 6.91, 14.768], [3.586, 9.594, 15.926], [7.645, 4.758, 15.613], [2.165, 7.824, 15.79], [9.874, 4.341, 14.094], [3.678, 3.535, 19.07], [2.596, 6.485, 17.477], [10.017, 1.542, 11.719], [9.23, 3.034, 15.88], [9.152, 1.309, 17.51], [8.255, 5.779, 12.325], [2.254, 2.256, 15.286]]}, "notes_on_the_results": {"known_limit": "Where our DFT code holds a lanthanide's 4f shell in the core, it uses pslibrary's PAW files with an added f projector. That projector was set by agreement with VASP, so a repeat in VASP isn't wholly independent. "}, "run_times": ["melt and quench of 2 cells with the learned potential PET-MAD, 64 runs (163 atoms): 2,611 to 8,496 s each on 4 vCPUs (AMD EPYC, Intel Xeon).", "r²SCAN relaxation in our DFT code, 128 runs (163 atoms): 133 to 1,072 s each on 16 vCPUs (AMD EPYC, Intel Xeon).", "HSE06 single point in our DFT code, 4 runs (163 atoms): 507 to 1,267 s each on 16 vCPUs (AMD EPYC, Intel Xeon)."]}